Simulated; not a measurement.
{"formula": "Ba3P2", "space_group": "Ia-3", "property": "surface energy and band edges", "of": {"face": "(3 3 2)", "terminations": ["Ba (out of Ba2P2), with Ba (out of Ba5P2) at 0.13 Å, Ba at 0.42 Å, BaP2 (out of Ba2P2) at 0.55 Å, Ba4P2 (out of Ba5P2) at 0.90 Å, BaP2 (out of Ba2P2) at 1.07 Å and Ba at 1.45 Å beneath it as cut", "Ba (out of Ba2P2), with Ba (out of Ba5P2) at 0.13 Å, Ba at 0.42 Å, Ba (out of Ba2P2) at 0.56 Å, Ba4P2 (out of Ba5P2) at 0.90 Å, BaP2 (out of Ba2P2) at 1.07 Å and Ba at 1.45 Å beneath it as cut"]}, "method": {"name": "r²SCAN+rVV10 on a slab", "program": "dft"}, "notes": ["The cut isn't flat, but goes round some atoms.", "The cut breaks 7.2 Ba–P (3.22 to 3.23 Å) bonds per nm², for the two new faces together.", "The slab's two sides differ, so its energy and stress are their means, and any pair of numbers is in the order of the terminations.", "The slab is bare and stoichiometric. A learned potential (PET-OMat) chose its cut and starting positions, from which r²SCAN+rVV10 relaxed it, with its middle held.", "The remaining notes are on the crystal's structure and ground state.", "The gap in r²SCAN+rVV10 is typically 20 to 30% too narrow, by our tests."], "caution": "Some of these results are doubtful; see the notes after them.", "structure": {"cell": {"a": 14.978}, "sites": [["Ba", "48e", 0.0951, 0.1402, 0.6324], ["P", "8a", 0, 0, 0], ["P", "24d", 0.2913, 0, 0.25]], "relaxed_in": "r²SCAN+rVV10", "starting_structure": "a guess, made by putting other elements into another crystal's structure, and relaxing or resizing it with learned potentials", "slab": {"atoms": 160, "thickness_A": 12.8, "surface_cell": {"a": 21.18, "b": 24.84, "gamma": 90.0}}}, "values": {"mean_surface_energy_J_per_m2": null, "ionisation_energy_eV": null, "electron_affinity_eV": null}, "ground_state": {"method": "r²SCAN+rVV10", "program": "dft", "energy_above_hull_meV_per_atom": 65, "magnetic_order": "none"}, "notes_on_the_results": {"notes": ["More than 3.5 Å below the face, neighbouring atoms move 0.5 Å against each other as the slab relaxes, so it may no longer be a piece of this crystal. So its figures are unreliable, and none is given as a value.", "The remaining notes are on the crystal's structure and ground state.", "The crystal lies 65 meV per atom above another structure of this formula, one from the Materials Project in space group I-42d."], "on_the_method": {"known_error": "None applies, since it gives no value."}}, "run_times": {"this_property": ["The learned potential PET-OMat, first guess at the structure, which DFT may not use (40 atoms): 10 s on 4 vCPUs (AMD EPYC).", "The learned potential PET-OMat, screening and relaxations of candidate slabs, 5 runs: from 9 s (at most 128 atoms) to 4.9 min (at most 128 atoms, 7 faces) on 16 vCPUs, summing to 12 min.", "r²SCAN+rVV10 relaxation in a fixed cell, 6 runs (cell with vacuum): from 76 s (80 atoms, 4 k-points, 5 steps) to 23 min (160 atoms, 1 k-point, 14 steps) on 16 vCPUs, summing to 37 min.", "r²SCAN+rVV10 relaxation in a fixed cell, 2 runs (cell with vacuum): 12 min (240 atoms, 2 k-points, 5 steps) and 15 min (160 atoms, 4 k-points, 6 steps) on 32 vCPUs (Intel Xeon).", "r²SCAN+rVV10 single point, 13 runs: from 19 s (40 atoms, 12 k-points) to 5.5 min (40 atoms, 189 k-points) on 16 vCPUs, summing to 23 min.", "r²SCAN+rVV10 single point, 6 runs (cell with vacuum): from 3.3 min (240 atoms, 1 k-point) to 39 min (240 atoms, 9 k-points) on 32 vCPUs (Intel Xeon), summing to 75 min.", "r²SCAN+rVV10 single point (40 atoms, 8 k-points): 67 s on 4 vCPUs (Intel Xeon).", "r²SCAN+rVV10 single point with band energies, 4 runs: from 7 s (40 atoms, 2×2×2 k-mesh, bands at 1 k-point) to 8.7 min (80 atoms, 9 k-points, bands at 14 k-points, cell with vacuum) on 16 vCPUs, summing to 17 min.", "r²SCAN+rVV10 single point with band energies (240 atoms, 4 k-points, bands at 8 k-points, cell with vacuum): 33 min on 32 vCPUs (Intel Xeon).", "HSE06 single point (40 atoms, 2×2×2 k-mesh): 34 s on 32 vCPUs (Intel Xeon).", "HSE06 single point, 3 runs (cell with vacuum): from 2.9 min (40 atoms, 4 k-points) to 6.7 min (120 atoms, 1 k-point) on 16 vCPUs, summing to 15 min.", "Together these used 100 vCPU-hours.", "These runs were for 4 cuts of its faces together."]}}